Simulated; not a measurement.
{"title": "H* + H* → H₂(g), at the two atoms of the upper terrace's last dimer (Si–H and Ge–H) on H-covered Si(001)-2×1 with rebonded SB steps", "sort": "recombinative desorption", "process": "epitaxy on Si from the vapour, or its doping, pretreatment or contamination", "equation": "H* + H* → H₂(g)", "surface": "H-covered Si(001)-2×1 with rebonded SB steps: a strip of the top layer, three dimers long, that repeats every eight surface spacings. The steps cross its dimer rows, and the lower terrace's first atoms are bonded to their edges. Each dangling bond bears H. The site is the two atoms of the upper terrace's last dimer (Si and Ge), which each bear H. In the equation, * marks a group on the surface.", "series": [{"series": "recombinative desorption, as the site changes (reaction: H* + H* → H₂(g); crystal: Si; face: (001)-2×1 with rebonded SB steps; cover of the other sites: H; site's atoms: Si and Ge)", "what_changes": "the site", "here": "at the two atoms of the upper terrace's last dimer (Si–H and Ge–H)"}, {"series": "recombinative desorption, as the site's atoms change (reaction: H* + H* → H₂(g); crystal: Si; face: (001)-2×1 with rebonded SB steps; cover of the other sites: H; site: the two atoms of the upper terrace's last dimer)", "what_changes": "the site's atoms", "here": "at the two atoms of the upper terrace's last dimer (Si–H and Ge–H)"}, {"series": "recombinative desorption, as the cover of the other sites changes (reaction: H* + H* → H₂(g); crystal: Si; face: (001)-2×1 with rebonded SB steps; at the two atoms of the upper terrace's last dimer (Si–H and Ge–H))", "what_changes": "the cover of the other sites", "here": "H"}, {"series": "recombinative desorption, as the reaction changes (crystal: Si; face: (001)-2×1 with rebonded SB steps; cover of the other sites: H; site: the two atoms of the upper terrace's last dimer; site's atoms: Si and Ge)", "what_changes": "the reaction", "here": "H* + H* → H₂(g), at the two atoms of the upper terrace's last dimer (Si–H and Ge–H)"}], "method": {"slab": "The slab has 7 atomic layers, and was built at the bulk's r²SCAN+rVV10 lattice constants. Its lowest two layers are held, as is the underside's ending of H. The top's reconstruction and cover were chosen, and weren't tested against others. For this record DFT relaxed all but the 128 held atoms of the slab's 296 (GeSi₂₀₃H₉₂), in a periodic cell of 15.37 by 30.75 Å at 90° (4.73 nm²) that is 25 Å high.", "dft": "Plane-wave PAW DFT in our DFT code, with a cutoff of 510 eV (around which the plane waves fade out), the single k-point (0.25, 0.25), Gaussian smearing of 0.02 eV and a dipole correction. Each gas is one molecule in a box, at the same cutoff. Structures were converged on r²SCAN+rVV10's own forces, to 0.03 eV/Å unless a doubt says otherwise, by our optimiser, in which a learned potential only chooses the next point. Each energy is then a single point with a search for lower electronic states, magnetic ones included. The values in HSE06-D3(BJ), rev-vdW-DF2 and RPBE are such single points on r²SCAN+rVV10's structures, and not those methods' own minima or saddles. RPBE has no dispersion term, so can put a state that dispersion binds, as it does a large adsorbed molecule, far too high. The values on a finer k-mesh are single points on the same structures. VASP 6.6.1 repeated r²SCAN+rVV10's single points, with its own PAW datasets and a cutoff of 600 eV.", "search": "Paths were searched with the potential PET-MAD (PET-MAD-S 1.6, learned from r²SCAN without spin), with D3(BJ) added. From 3 choices of reacting atoms it relaxed 189 poses with the bonds half made, tried to climb from 3 of them to saddles, and drove the bonds from 20 other starts, and found 23 paths, repeats included. 2 of the lowest paths were then tried in DFT. The record gives one that runs downhill from the gas if there is one, and otherwise the lowest, preferring those without side reactions. Each saddle has a negative curvature in DFT, and was followed down on both sides. A lower path, or another reaction altogether, may exist.", "clusters": "A value “on a cluster” is the slab's in HSE06-D3(BJ), plus the named method's less HSE06-D3(BJ)'s on H14GeSi8, which is cut from each structure around the reacting atoms, with H on its 12 cut bonds. A gas is its own cluster. Those runs are our DFT code's, all-electron and scalar-relativistic, with the functionals in x2c-TZVPPall with added diffuse functions, and with no counterpoise correction. CCSD(T) is on restricted Hartree–Fock orbitals, with a frozen core and frozen natural orbitals, in x2c-TZVPPall, and MP2 adds the step to x2c-QZVPPall with diffuse functions, without extrapolating. Whatever the cluster leaves out, such as most of a molecule's binding by dispersion, stays the hybrid's. As a test of the cut, the change from r²SCAN+rVV10 to HSE06-D3(BJ) in the barrier differs by 0.01 eV between cluster and slab, or 1% of that value.", "zero_point_terms": "They are harmonic, from the vibrations of 8 atoms at and around the reacting bonds, with all the others held. Each is for r²SCAN+rVV10's own states, and needn't suit a method whose value is between others."}, "known_errors": ["This sort of step missed our check against measurements. Against 6 measured barriers to the desorption of H₂ from Si, Ge and diamond, and of HCl and HBr from Ge, with zero-point terms added and the lowest of our mechanisms for each, r²SCAN+rVV10 was off by 0.33 eV on average (15% of their mean size), and too high in 4. On the same structures the error was 0.34 eV (15%) in HSE06-D3(BJ), 0.43 eV (19%) in rev-vdW-DF2, 0.49 eV (21%) in RPBE. Of 8 differences over 0.3 eV between those cases, r²SCAN+rVV10 had the right sign in 8, and was off by 0.63 eV (39%) on average. Most of the references rest on desorption peaks with an assumed prefactor, and are uncertain by about 15%. The largest misses, on diamond, are each for one mechanism. ", "In 94 random steps of this kind, a second search with two to four times the tries found a path more than 0.1 eV lower, or one with no barrier, in 6, where barriers averaged 1.0 eV. Six slower ones hadn't ended, and neither search can find a mechanism that wasn't among its routes.", "On our structures, mostly of non-metals, VASP's single points repeated 133 of r²SCAN+rVV10's barriers to 0.008 eV on average (1% of their mean size), and 159 reaction energies to 0.012 eV (1%). A finer k-mesh moved such values by under 0.01 eV on average (under 1%), and by 0.17 eV at most.", "Energies are electronic ones, extrapolated to no smearing, with no zero-point, thermal or entropy terms and no spin–orbit coupling. They hold for this slab and coverage, and the slab's size wasn't varied for this case."], "reacting_bonds": {"site_and_mechanism": "the two groups join and leave", "bonds_to_form": ["H295–H296"], "bonds_to_break": ["Si3–H295", "Ge4–H296"], "pairs_that_the_search_drew_together": ["Si3–H296"]}, "outcome": "One saddle was found on the path.", "values": [{"quantity": "barrier", "definition": "The energy of the saddle less that of the surface before the step.", "eV": {"r²SCAN+rVV10": 2.21, "CCSD(T) on a cluster": 2.43, "HSE06-D3(BJ)": 2.21, "rev-vdW-DF2": 1.99, "RPBE": 2.01, "ωB97M-V on a cluster": 2.44, "r²SCAN+rVV10 on a finer k-mesh": 2.21, "r²SCAN+rVV10 in VASP": 2.21}, "agreement": "The slab's 3 methods with dispersion span 0.22 eV, or 10% of r²SCAN+rVV10's value.", "zero_point_term_to_add_eV": {"r²SCAN+rVV10": -0.1}}, {"quantity": "reverse barrier", "definition": "The energy of the saddle less that of the path's end.", "eV": {"r²SCAN+rVV10": 0.45, "CCSD(T) on a cluster": 0.69, "HSE06-D3(BJ)": 0.49, "rev-vdW-DF2": 0.57, "RPBE": 0.63, "ωB97M-V on a cluster": 0.58, "r²SCAN+rVV10 on a finer k-mesh": 0.45, "r²SCAN+rVV10 in VASP": 0.45}, "agreement": "The slab's 3 methods with dispersion span 0.12 eV, or 27% of r²SCAN+rVV10's value.", "zero_point_term_to_add_eV": {"r²SCAN+rVV10": 0.02}}, {"quantity": "reaction energy", "definition": "The energy of the products apart less that of the surface before the step. It's negative where the step releases energy. The surface after is the lowest of 3 relaxed forms.", "eV": {"r²SCAN+rVV10": 1.8, "CCSD(T) on a cluster": 1.79, "HSE06-D3(BJ)": 1.8, "rev-vdW-DF2": 1.48, "RPBE": 1.38, "ωB97M-V on a cluster": 1.93, "r²SCAN+rVV10 on a finer k-mesh": 1.8, "r²SCAN+rVV10 in VASP": 1.81}, "agreement": "The slab's 3 methods with dispersion agree on the sign, and span 0.32 eV, or 18% of r²SCAN+rVV10's value. RPBE, without dispersion, has the same sign as r²SCAN+rVV10.", "zero_point_term_to_add_eV": {"r²SCAN+rVV10": -0.15}}, {"quantity": "reaction energy before anything leaves", "definition": "The energy of the path's end less that of the surface before the step.", "eV": {"r²SCAN+rVV10": 1.76, "CCSD(T) on a cluster": 1.74, "HSE06-D3(BJ)": 1.72, "rev-vdW-DF2": 1.42, "RPBE": 1.39, "ωB97M-V on a cluster": 1.86, "r²SCAN+rVV10 on a finer k-mesh": 1.76, "r²SCAN+rVV10 in VASP": 1.76}, "agreement": "The slab's 3 methods with dispersion agree on the sign, and span 0.34 eV, or 19% of r²SCAN+rVV10's value. RPBE, without dispersion, has the same sign as r²SCAN+rVV10.", "zero_point_term_to_add_eV": {"r²SCAN+rVV10": -0.11}}, {"quantity": "desorption energy of what leaves", "definition": "The energy of the products apart less that of the path's end. It includes the surface's relaxation afterwards, and no barrier to it was searched for.", "eV": {"r²SCAN+rVV10": 0.04, "CCSD(T) on a cluster": 0.05, "HSE06-D3(BJ)": 0.07, "rev-vdW-DF2": 0.06, "RPBE": -0.01, "ωB97M-V on a cluster": 0.07, "r²SCAN+rVV10 on a finer k-mesh": 0.04, "r²SCAN+rVV10 in VASP": 0.04}, "agreement": "The slab's 3 methods with dispersion agree on the sign, and span 0.03 eV.", "zero_point_term_to_add_eV": {"r²SCAN+rVV10": -0.04}}], "rate_constants": {"about": "log₁₀ of rates in s⁻¹ over one saddle at one site, by harmonic transition-state theory. Each takes its method's energies, and r²SCAN+rVV10's quantum vibrations of the atoms that the zero-point terms cover, with those under 50 cm⁻¹ raised to that. The spread is that of the methods with dispersion. It isn't the whole error, since tunnelling, other paths, anharmonic motion and the other atoms' entropy are left out. None is given where a barrier is too low for the theory, or from a molecule that the method binds by under 3kT. They haven't been checked against measurements, and aren't rates of growth or etching.", "tables": [{"of": "From the surface before the step over the saddle.", "rates": [{"celsius": 400, "log10_per_second": {"r²SCAN+rVV10": -2.5, "CCSD(T) on a cluster": -4.1, "HSE06-D3(BJ)": -2.6, "rev-vdW-DF2": -0.9, "RPBE": -1.1, "ωB97M-V on a cluster": -4.3}, "spread_in_decades": 3.4}, {"celsius": 600, "log10_per_second": {"r²SCAN+rVV10": 1.2, "CCSD(T) on a cluster": -0.1, "HSE06-D3(BJ)": 1.1, "rev-vdW-DF2": 2.5, "RPBE": 2.3, "ωB97M-V on a cluster": -0.2}, "spread_in_decades": 2.7}, {"celsius": 800, "log10_per_second": {"r²SCAN+rVV10": 3.5, "CCSD(T) on a cluster": 2.5, "HSE06-D3(BJ)": 3.5, "rev-vdW-DF2": 4.5, "RPBE": 4.4, "ωB97M-V on a cluster": 2.4}, "spread_in_decades": 2.1}, {"celsius": 1000, "log10_per_second": {"r²SCAN+rVV10": 5.1, "CCSD(T) on a cluster": 4.2, "HSE06-D3(BJ)": 5.1, "rev-vdW-DF2": 6.0, "RPBE": 5.9, "ωB97M-V on a cluster": 4.2}, "spread_in_decades": 1.8}]}]}, "notes": ["HSE06-D3(BJ)'s values, and those on a cluster that build on them, are less sure, since the program warned of the path's end and the surface after the step (dispersion reference change)."], "states": {"about": "All of these are r²SCAN+rVV10's, unless a key names another method. An atom's number is its place in the cell, and a bonded neighbour is any atom within about 1.3 times the sum of the covalent radii, which at a saddle can be a mere contact. Energies count from the surface before the step, with any arriving gas far away. An imaginary wavenumber is from DFT's curvature along a direction that the optimiser's model gave, so its size is a lower limit. Stiff vibrations are the harmonic ones above 1300 cm⁻¹, of the atoms around the reacting bonds alone. Bader's charges are left out where their basins were doubtful, and on a slab with covalent bonds between like atoms, where their signs can mislead. Löwdin's are on another scale, and are too positive by the electrons that their orbitals miss, as their mean shows. A slab's gap and edges are those of the whole thin slab at its k-points, surface states and underside included, so they aren't the material's own. Those points omit Γ, so they can overstate even the slab's gap, and serve only to compare states. Where a molecule has no bound empty level, its LUMO is a state of its box. The dipole is the whole cell's, and is positive where its positive end is on top.", "in_order": [{"state": "the surface before the step", "is": "a minimum", "energy_eV": 0.0, "lengths_Å": {"H295–H296": 3.46, "Si3–H295": 1.49, "Ge4–H296": 1.54, "Si3–H296": 3.31}, "stiff_vibrations_per_cm": [2047, 2154], "bonded_neighbours_Å": {"Si3": "H295 1.49, Si27 2.43, Si31 2.45, Ge4 2.46", "Ge4": "H296 1.54, Si3 2.46, Si28 2.48, Si32 2.50", "H295": "Si3 1.49", "H296": "Ge4 1.54"}, "loewdin_charges_e": {"Si3": 0.18, "Ge4": 0.04, "H295": -0.04, "H296": -0.01, "mean of all atoms": 0.04}, "gap_eV": {"r²SCAN+rVV10": 1.43, "HSE06-D3(BJ)": 1.86}, "band_edges_from_the_vacuum_eV": {"r²SCAN+rVV10": {"highest_filled": -5.29, "lowest_empty": -3.86}, "HSE06-D3(BJ)": {"highest_filled": -5.52, "lowest_empty": -3.66}}, "dipole_e_Å": 0.47}, {"state": "the path's start", "is": "a minimum", "energy_eV": 0.0, "lengths_Å": {"H295–H296": 3.47, "Si3–H295": 1.49, "Ge4–H296": 1.54, "Si3–H296": 3.32}}, {"state": "the saddle", "is": "a saddle", "energy_eV": 2.21, "lengths_Å": {"H295–H296": 0.97, "Si3–H295": 1.68, "Ge4–H296": 2.12, "Si3–H296": 1.74}, "angles_deg": {"Si3–H295–H296": 77, "Ge4–H296–H295": 151}, "imaginary_wavenumber_per_cm": 756, "stiff_vibrations_per_cm": [1402, 1855], "bonded_neighbours_Å": {"Si3": "H295 1.68, H296 1.74, Si27 2.43, Si31 2.45, Ge4 2.52", "Ge4": "Si3 2.52, Si32 2.55, Si28 2.56", "H295": "H296 0.97, Si3 1.68", "H296": "H295 0.97, Si3 1.74"}, "loewdin_charges_e": {"Si3": 0.23, "Ge4": -0.23, "H295": 0.06, "H296": 0.15, "mean of all atoms": 0.04}, "gap_eV": {"r²SCAN+rVV10": 1.16, "HSE06-D3(BJ)": 1.52}, "dipole_e_Å": 0.52}, {"state": "the path's end", "is": "a minimum", "energy_eV": 1.76, "lengths_Å": {"H295–H296": 0.74, "Si3–H295": 3.27, "Ge4–H296": 4.68, "Si3–H296": 3.49}, "stiff_vibrations_per_cm": [4393], "bonded_neighbours_Å": {"Si3": "Si27 2.39, Si31 2.44, Ge4 2.39", "Ge4": "Si3 2.39, Si28 2.55, Si32 2.55", "H295": "H296 0.74", "H296": "H295 0.74"}, "loewdin_charges_e": {"Si3": 0.23, "Ge4": -0.17, "H295": 0.02, "H296": 0.05, "mean of all atoms": 0.04}, "gap_eV": {"r²SCAN+rVV10": 0.89, "HSE06-D3(BJ)": 1.24}, "dipole_e_Å": 0.41}, {"state": "the surface after the step", "is": "a minimum", "bonded_neighbours_Å": {"Si3": "Ge4 2.38, Si27 2.39, Si31 2.44", "Ge4": "Si3 2.38, Si28 2.55, Si32 2.55"}, "loewdin_charges_e": {"Si3": 0.22, "Ge4": -0.17, "mean of all atoms": 0.04}, "gap_eV": {"r²SCAN+rVV10": 0.87, "HSE06-D3(BJ)": 1.21}, "band_edges_from_the_vacuum_eV": {"r²SCAN+rVV10": {"highest_filled": -4.99, "lowest_empty": -4.13}, "HSE06-D3(BJ)": {"highest_filled": -5.15, "lowest_empty": -3.94}}, "dipole_e_Å": 0.39}, {"state": "the leaving gas", "is": "a molecule of H₂", "lengths_Å": {"H295–H296": 0.74}, "stiff_vibrations_per_cm": [4426], "bonded_neighbours_Å": {"H295": "H296 0.74", "H296": "H295 0.74"}, "loewdin_charges_e": {"H295": 0.04, "H296": 0.04, "mean of all atoms": 0.04}, "homo_lumo_gap_eV": {"r²SCAN+rVV10": 10.91, "HSE06-D3(BJ)": 11.48}}]}, "structures": {"about": "Positions in Å of the reacting groups and the atoms that hold them, with the vacuum along +z. The slab is periodic in its plane, so two bonded atoms may be printed a cell apart. The minima and saddles are r²SCAN+rVV10's.", "the path's start": "Si3 8.36 15.07 14.91; Ge4 10.83 15.07 14.94; Si27 7.75 13.13 13.57; Si28 11.47 13.11 13.56; Si31 7.80 17.18 13.81; Si32 11.42 17.21 13.80; H295 7.86 15.06 16.31; H296 11.33 15.07 16.39", "the saddle": "Si3 8.53 15.08 14.61; Ge4 10.98 15.07 15.20; Si27 7.74 13.05 13.54; Si28 11.47 13.13 13.60; Si31 7.80 17.26 13.78; Si32 11.42 17.17 13.83; H295 8.16 15.11 16.25; H296 9.13 15.11 16.24", "the path's end": "Si3 8.69 15.05 14.46; Ge4 10.96 15.06 15.21; Si27 7.71 13.05 13.58; Si28 11.48 13.13 13.62; Si31 7.80 17.22 13.78; Si32 11.42 17.16 13.83; H295 6.43 15.33 16.81; H296 6.84 15.58 17.37"}, "run_times": ["relaxations with the learned potential PET-MAD and D3(BJ) (296 atoms): 47 s on 8 vCPUs (Intel Xeon).", "search for the step's paths with the learned potential PET-MAD and D3(BJ) (296 atoms): 3,669 s on 16 vCPUs (AMD EPYC).", "r²SCAN+rVV10 relaxation in our DFT code, with the learned potential PET-MAD choosing the steps, 4 runs (294 to 296 atoms): 150 to 380 s each on 16 vCPUs (AMD EPYC, Intel Xeon).", "a run of our DFT code that needed more memory, 12 runs (294 to 296 atoms): 141 to 1,121 s each on 16 vCPUs (AMD EPYC, Intel Xeon).", "r²SCAN+rVV10 single point in our DFT code, with a search for lower electronic states, 9 runs (294 to 296 atoms): 190 to 1,692 s each on 32 vCPUs (AMD EPYC, AMD EPYC 9755, Intel Xeon).", "r²SCAN+rVV10 search for saddles and their ends in our DFT code, with the learned potential PET-MAD choosing the steps (296 atoms): 5,502 s on 16 vCPUs (AMD EPYC).", "r²SCAN+rVV10 relaxation of a molecule in our DFT code, with the learned potential PET-MAD choosing the steps (2 atoms): 26 s on 8 vCPUs (Intel Xeon).", "r²SCAN+rVV10 single point of a molecule in our DFT code, with a search for lower electronic states, 2 runs (2 atoms): 13 to 42 s each on 8 vCPUs (AMD EPYC, Intel Xeon).", "rev-vdW-DF2 single point of a molecule in our DFT code, with a search for lower electronic states (2 atoms): 7 s on 8 vCPUs (AMD EPYC).", "RPBE single point of a molecule in our DFT code, with a search for lower electronic states (2 atoms): 4 s on 8 vCPUs (AMD EPYC).", "HSE06-D3(BJ) single point of a molecule in our DFT code, with a search for lower electronic states (2 atoms): 7 s on 8 vCPUs (AMD EPYC).", "rev-vdW-DF2 single point in our DFT code, with a search for lower electronic states (296 atoms): 181 s on 32 vCPUs (Intel Xeon).", "RPBE single point in our DFT code, with a search for lower electronic states (296 atoms): 227 s on 16 vCPUs (AMD EPYC).", "HSE06-D3(BJ) single point in our DFT code, with a search for lower electronic states (296 atoms): 48 s on one H100.", "a run of our DFT code that needed more memory, 2 runs (294 to 296 atoms): 672 to 897 s each on 60 vCPUs (Intel Xeon).", "rev-vdW-DF2 single points on 3 structures in our DFT code, with a search for lower electronic states (296 atoms): 340 s on 32 vCPUs (AMD EPYC).", "RPBE single points on 3 structures in our DFT code, with a search for lower electronic states (296 atoms): 1,775 s on 16 vCPUs (Intel Xeon).", "HSE06-D3(BJ) single points on 3 structures in our DFT code, with a search for lower electronic states (296 atoms): 8,796 s on 32 vCPUs (Intel Xeon).", "r²SCAN+rVV10 single points on 3 structures in our DFT code, with a search for lower electronic states (296 atoms): 5,558 s on 32 vCPUs (Intel Xeon).", "r²SCAN+rVV10 force constants by finite differences in our DFT code, 4 runs (294 to 296 atoms): 1,898 to 2,438 s each on 16 vCPUs (AMD EPYC, Intel Xeon).", "r²SCAN+rVV10 force constants by finite differences in our DFT code (2 atoms): 18 s on 8 vCPUs (AMD EPYC).", "single points of a molecule or a capped cluster in HSE06-D3(BJ), ωB97M-V, r²SCAN+rVV10, in a triple-zeta basis, in our DFT code, 5 runs (2 to 23 atoms): 3 to 82 s each on 8 vCPUs (AMD EPYC, AMD EPYC 9755, Intel Xeon).", "CCSD(T) of a molecule or a capped cluster in a triple-zeta basis, with MP2 in a quadruple-zeta one, in our DFT code, 4 runs (21 to 23 atoms): 103 to 259 s each on 32 vCPUs (AMD EPYC, AMD EPYC 9755).", "CCSD(T) of a molecule or a capped cluster in a triple-zeta basis, with MP2 in a quadruple-zeta one, in our DFT code (2 atoms): 4 s on 8 vCPUs (AMD EPYC)."]}